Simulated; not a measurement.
{"formula": "ScWN3", "space_group": "R3c", "property": "band gap under pressure", "method": {"name": "r²SCAN, from cells of slightly less and more volume with the shape and atoms relaxed, at 0 K", "program": "dft", "known_error": "In our tests of r²SCAN on nine mostly stiff crystals without moments, the gap's dE/d ln V was on average 1.0 eV from the measured one and its dE/dP 7 meV per GPa, though a soft crystal's error per GPa can be many times that."}, "notes": ["The slopes leave out spin–orbit coupling, which can change them.", "The remaining notes are on the crystal's structure and ground state.", "The gap in r²SCAN is typically 20 to 30% too narrow, by our tests.", "With spin–orbit coupling a gap in r²SCAN is usually too narrow, so it needn't be nearer the real one than the gap without."], "caution": "Some of these results are doubtful; see the notes after them.", "structure": {"cell": {"a": 5.318, "c": 14.16}, "sites": [["Sc", "6a", 0, 0, 0], ["W", "6a", 0, 0, 0.2207], ["N", "18b", 0.0545, 0.3402, 0.2782]], "relaxed_in": "r²SCAN", "starting_structure": "a calculated one from the Alexandria database"}, "values": {"gap_slope_with_pressure_meV_per_GPa": null, "gap_slope_with_log_volume_eV": null, "least_direct_gap_slope_with_log_volume_eV": 0.71, "hydrostatic_bulk_modulus_GPa": 194}, "ground_state": {"method": "r²SCAN", "program": "dft", "energy_above_hull_meV_per_atom": 49, "band_gap_eV": 1.81, "band_gap_with_spin_orbit_eV": 1.7, "magnetic_order": "none"}, "notes_on_the_results": {"notes": ["With 2% less and more volume (steps of 0.02 in ln V), and the shape and atoms relaxed, the pressure changes by +4.10 and −3.68 GPa, which is a bulk modulus of 194 GPa. Each 1% of volume changes a by 0.23% and c by 0.54%.", "The r²SCAN gap changes by −11 meV when squeezed and by +19 meV when stretched. Those make no single slope. The squeezed side alone gives a dE/d ln V of 0.56 eV and the stretched side 0.97, and neither counts as a result.", "The least direct gap changes by −10 meV when squeezed and by +18 meV when stretched, so its dE/d ln V is 0.71 eV and its dE/dP is −3.7 meV per GPa. The two sides differ, so that slope is rough.", "In this method a strain lowers the structure's energy, so it is mechanically unstable, and these results are for it with its symmetry kept.", "A slope of under 1 eV in the volume is within the method's error, so even its sign is unsure."]}, "run_times": {"this_property": ["r²SCAN relaxation in a fixed cell, 5 runs (10 atoms, 7×7×7 k-mesh): from 7 s (2 steps) to 12 s (5 steps) on 16 vCPUs (AMD EPYC), summing to 46 s.", "r²SCAN single point with band energies, 3 runs (10 atoms, 108 k-points, bands at 44 k-points): 9 to 10 s each on 4 vCPUs (AMD EPYC), summing to 29 s.", "Together these used 14 vCPU-minutes."]}}